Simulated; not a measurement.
{"formula": "Na5Gd4Si4O16F", "space_group": "I-4", "property": "lattice thermal conductivity", "of": {"temperature_K": 600}, "method": {"name": "the phonons' Boltzmann equation with three-phonon, four-phonon and isotope scattering but none by spins, and wave-like tunnelling between branches, on forces from r²SCAN", "program": "The DFT code, phono3py 4.13 and FourPhonon 1.3, with our own scripts for the force constants", "known_error": "In our tests near 300 K, some in PBEsol, crystals that were too anharmonic for this method or had imaginary modes came out at 0.3 to 4 times the measured value."}, "notes": ["The crystal is taken as perfectly ordered, and any mixing of its elements on one kind of site, as in a solid solution, would usually lower the conductivity, and greatly if their masses differ widely.", "The forces are those of the antiferromagnetic state that was calculated, at 0 K. Heat that the spins carry is left out, and so is their scattering of phonons. That scattering would lower the lattice's part, above all where the spins are disordered. In our test at 300 K, MnF₂, MnO and MnTe, and NiO and Fe₂O₃ with a U, came out at 0.7 to 1.4 times their measured conductivities, but Cr₂O₃ at 3.4 times.", "An element's sites are numbered in the order in which the structure lists them.", "Wavevectors q are in the reciprocal axes of the conventional cell.", "The remaining notes are on the crystal's structure and ground state.", "The gap in r²SCAN is typically 20 to 30% too narrow, by our tests.", "r²SCAN can choose the wrong magnetic order, or give one to a crystal that really has none."], "caution": "Some of these results are doubtful; see the notes after them.", "structure": {"cell": {"a": 11.689, "c": 5.439}, "sites": [["Na", "2a", 0, 0, 0], ["Na", "8g", 0.0889, 0.3943, 0.4875], ["Gd", "8g", 0.1159, 0.8169, 0.4768], ["Si", "8g", 0.1031, 0.2474, 0.9893], ["O", "8g", 0.0345, 0.2101, 0.7413], ["O", "8g", 0.0482, 0.1851, 0.2287], ["O", "8g", 0.1079, 0.386, 0.0217], ["O", "8g", 0.2032, 0.7658, 0.062], ["F", "2b", 0, 0, 0.5]], "relaxed_in": "r²SCAN", "starting_structure": "a calculated one from the Materials Project"}, "values": {"conductivity_W_per_m_K": null}, "ground_state": {"method": "r²SCAN", "program": "dft", "energy_above_hull_meV_per_atom": 0, "magnetic_order": "antiferromagnetic", "kind_of_order_is_decided_in_this_method": false}, "notes_on_the_results": {"notes": ["The conductivity isn't settled, since the calculation gives its phonons a mean width of 11.4% of their frequencies, which is too wide for the method, whose limit is 8%. That width may be the method's error, since the crystal has stiff bonds, with phonons up to 1029 cm⁻¹, and where such bonds swing, as in a molecular ion, this method can overstate four-phonon scattering. Without four-phonon scattering, whose calculated rates are unsure once they are so high, the mean width would be 5.2%. The fitted force constants give no imaginary phonon.", "The solution itself came to 0.98 W/(m K), as a mean over directions. That and the figures below may be far off, and count as no values. In our tests, crystals that were too anharmonic mostly came out at 0.4 to 0.9 times their measured conductivities, but CuI at 4 times. The force constants were fitted to the forces in 70 randomly displaced supercells, with Born charges found by perturbation theory with PBEsol, on the crystal as relaxed in that.", "By direction, the solution came to 0.92 W/(m K) in the plane of a and b, and 1.10 along c.", "The heat capacity is 3.04 MJ/(m³ K). In displacements as large as classical thermal motion's, the cubic forces are 21% of the harmonic ones. The strongest bonds set that figure, which says little of a loosely held atom. Over all the modes, most of which carry little heat, the phonons' widths are on average 11.4% of their frequencies, and would be 5.2% without four-phonon scattering. Four-phonon collisions make 31% of the scattering of those that carry the heat.", "Half of the heat is carried by phonons below 51 cm⁻¹, and nine tenths below 314, in a spectrum that reaches 1029 and whose widest gap runs from 565 to 847. Half is carried by free paths of over 5.1 nm, in modes that hold 0.38% of the heat capacity. Half is carried by phonons that are faster than 2.7 km/s, and half by those that live longer than 1.5 ps. These medians follow whichever modes still carry the heat, so more scattering can raise them.", "By frequency, in steps of 100 cm⁻¹ from zero, the shares of the heat are 74, 7, 8, 4, 1 and 3%, with 4% above 600. By branch, counted from the lowest at each wavevector, the first 6 carry 24, 34, 12, 1, 1 and 1%, and the other 84 together 27%.", "These are the 8 modes with the largest shares of the heat on this mesh of 162 wavevectors, each with its number of equivalent wavevectors, its frequency, speed and lifetime, and their joint share: branch 2 at q = (1/3, 0, 1/9), ×8, 37 cm⁻¹, 3.0 km/s, 3.1 ps, 7.7%; branch 3 at q = (1/3, 0, 0), ×4, 54 cm⁻¹, 5.2 km/s, 1.5 ps, 6.9%; branch 2 at q = (1/3, 0, 0), ×4, 29 cm⁻¹, 2.9 km/s, 4.6 ps, 6.5%; branch 1 at q = (1/3, 0, 0), ×4, 27 cm⁻¹, 2.8 km/s, 3.6 ps, 5.1%; branch 1 at q = (1/3, 0, 1/9), ×8, 34 cm⁻¹, 2.8 km/s, 2.3 ps, 4.7%; branch 2 at q = (0, 0, 1/9), ×2, 22 cm⁻¹, 3.2 km/s, 8.4 ps, 4.5%; branch 1 at q = (0, 0, 1/9), ×2, 22 cm⁻¹, 3.2 km/s, 8.4 ps, 4.5%; branch 2 at q = (1/3, 1/3, 1/9), ×8, 47 cm⁻¹, 2.7 km/s, 1.8 ps, 3.3%. The modes nearest Γ also stand for the longer waves that the mesh misses, so their shares, and those of the lowest frequencies, depend on the mesh. The four-phonon rates are sampled at random, so the lifetime and share of a mode that is scattered mostly that way can be far off.", "It would be 27% higher without four-phonon scattering, the same with one isotope of each element, and the same by relaxation times, which treat every collision as resisting the flow. Tunnelling between modes gives 66% of it, or 0.65 W/(m K), which is left out of the shares of the heat above. Our own correction for the longest sound waves, which phono3py's mesh samples poorly, gives 6% of the conductivity. In grains of 100 nm, whose walls scatter every phonon, it is 0.96 W/(m K), or 98% as much. That includes 0.65 W/(m K) of tunnelling, which was calculated again with the walls' scattering added to the modes' widths. Of the heat in those grains, tunnelling aside, half is carried below 53 cm⁻¹ and nine tenths below 322, and the lowest three branches carry 68%. With tunnelling, the conductivity within such a grain is 0.90 W/(m K) along a, 0.90 along b and 1.07 along c. Tunnelling isn't calculated again for the mean values without four-phonon scattering and with one isotope of each element, but is held at 0.65 W/(m K).", "By the fitted force constants, the lowest optical mode at Γ is 76 cm⁻¹, with 60% of its kinetic energy on Na (53% on Na1), 19% on Gd and 13% on O; and the lowest mode of the waves that double the cell, at q = (1/2, 1/2, 0), is 48 cm⁻¹, moving the atoms mostly along c, with 65% of its kinetic energy on Gd and 21% on O. A mode can be low because its atoms are heavy, so these shares needn't show which atom is held most loosely.", "At 600 K its phonons are strongly damped. Heat then also shifts their frequencies, which is left out, and can change the value by a third or more. The widths and the four-phonon share may be too high, and the conductivity too low, since the crystal has stiff bonds, with phonons up to 1029 cm⁻¹, and where such bonds swing, as in a molecular ion, this method can overstate four-phonon scattering.", "A separate calculation of its harmonic spectrum, by frozen waves, found no imaginary mode at its own wavevectors.", "The remaining notes are on the crystal's structure and ground state.", "The magnetic order is undecided, since the lowest states are too close to rank with confidence."]}, "run_times": {"this_property": ["Drawing of randomly displaced supercells: 4 s on 4 vCPUs (AMD EPYC).", "r²SCAN single point, 74 runs (spin-polarised): from 21 s (90 atoms, 4 k-points) to 1.9 min (150 atoms, 8 k-points) on 16 vCPUs (AMD EPYC), summing to 64 min.", "PBEsol single point (30 atoms, 24 k-points, spin-polarised): 29 s on 4 vCPUs (AMD EPYC).", "PBEsol single point (30 atoms, 160 k-points, spin-polarised): 47 s on 16 vCPUs (AMD EPYC).", "PBEsol relaxation (30 atoms, 24 k-points, spin-polarised, 5 steps): 21 s on 16 vCPUs (AMD EPYC).", "PBEsol single point with band energies, 3 runs (30 atoms, 160 k-points, spin-polarised): from 61 s (bands at 42 k-points) to 66 s (bands at 64 k-points) on 16 vCPUs (AMD EPYC), summing to 3.1 min.", "PBEsol DFPT permittivity and Born charges with their ground state (30 atoms, 24 k-points, further k-points of its own for the field's response, spin-polarised): 84 s on 16 vCPUs (AMD EPYC).", "phono3py and FourPhonon, phonon Boltzmann transport with three-phonon scattering and randomly sampled four-phonon processes, after a fit of force constants to given forces (30 atoms, 162 three-phonon q-points): 8.3 min on 16 vCPUs (AMD EPYC).", "Together these used 21 vCPU-hours."]}}